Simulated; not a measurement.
{"material": "perovskite SrTiO₃, as a (001) film at −0.5% biaxial strain", "wanted": "its permittivity, soft modes and gap, as a capacitor's dielectric", "series": ["perovskite SrTiO₃, as a (001) film under biaxial strain: the strain changes", "perovskite SrTiO₃, as a (hkl) film at −0.5% biaxial strain: the film's plane changes"], "method": "Plane-wave PAW DFT in VASP 6.6.1 (a patched build, r10), at 0 K and without spin, in a neutral periodic cell, Sr₄Ti₄O₁₂. It has a cutoff of 600 eV, mostly the GW potentials, a correction for Pulay stress, and 16 k-points, moved a quarter of a step off Γ. The learned potential PET-MAD searched for distortions from 34 shaken starts, in 2 orientations, and PBEsol relaxed its lowest 2 minima and went on from the lowest. Each functional relaxed the atoms and the lattice itself, and went on downhill wherever a vibration at Γ was unstable, alone or with a strain, whose stiffness was taken from the learned potential. So only distortions with this cell's period were tried. The film is a bulk cell with no surfaces, which can stretch and shear out of its plane. Its strain is counted from the stress-free cell's lattice in the same functional, made cubic at its own volume, and is positive in tension. Force constants are by central differences: along all 57 directions in PBEsol, and along the soft and polar ones (10 in r²SCAN+rVV10 and 11 in the LDA) in the others, with PBEsol's between the rest. Optical permittivities and Born charges are by perturbation theory, which VASP doesn't have for meta-GGAs. So each permittivity that is labelled r²SCAN+rVV10 has that functional's structure and forces, but PBEsol's optical part and Born charges on that structure. For fields of 1 MV/cm, the atoms are relaxed at fixed strain under the field's forces on their zero-field Born charges, with the symmetry that the field leaves. Gaps are on a finer mesh through Γ. A hybrid's is for the r²SCAN+rVV10 structure, as PBEsol's gap there plus the hybrid's change from it on a coarse mesh. The dielectric-dependent hybrid is PBE0 with its share of exact exchange set to 1 over PBEsol's mean optical permittivity there.", "definitions": "Permittivities are relative and at fixed strain, for one domain with classical ions at 0 K, and have no part from moving walls, hopping defects or carriers. a, b and c are the conventional axes of the ideal perovskite structure, as this cell deforms them. Where it shears them, values along a, b and c are along the three perpendicular directions that lie nearest to them. A mean is a third of the trace. A numerical range is for every force constant being 0.1 eV/Å² stiffer or softer, and a permittivity is given as over a value where a direction that carries a dipole is too flat to resolve. The permittivity between two fields is the change in electric displacement over the change in field, each applied to the relaxed cell. An axis's soft mode is the lowest transverse vibration that gives at least a tenth of the ions' permittivity along it, or else the one that gives most. Where several give about a tenth, a slight change in the forces can change which that is. Even with no strain, a film's plane can split equal vibrations, and so their share. A negative frequency is an imaginary one. A polar distortion is one that allows a polarisation which the ions on their ideal sites wouldn't, and may be only a dopant's off-centring. Shifts are from the nearest ideal sites, less the anions' mean shift. Their polarisation has no part from the electrons, and includes that of the atoms that move around a dopant or vacancy, which isn't ferroelectricity. Space groups hold within 0.012 Å, and coordinations are Hoppe's effective ones. A cell's framework is the bonds of the cations on Ti's sites, up to 1.3 times each one's mean length. The cell counts as its phase while it keeps most of the ideal framework's bonds, gains few others, and keeps roughly its shape, so it may be tilted, distorted, or rebuilt around a dopant.", "known_errors": ["Against measurements, where the first method is judged by marks that were set beforehand. In these checks alone, a cell with any polar distortion counts as having a 1/ε of 0, since none of the measured crystals is ferroelectric.", "1/ε of titanates and KTaO₃ at room temperature, in r²SCAN+rVV10, PBEsol and the LDA: 5 values are off by a mean 46%, 61% and 32%, or with signs −43%, −61% and −12% (mark 20%). That misses. Scored again afterwards, with each polar cell's own permittivity: 5 values are off by a mean 36%, 42% and 32%, or with signs −33%, −41% and −12%.", "1/ε of rutile, titanates and BaZrO₃ under 50 K, in r²SCAN+rVV10, PBEsol and the LDA: 6 values are off by a mean 32%, 49% and 31%, or with signs −27%, −49% and −2.7% (mark 20%). That misses.", "1/ε between undoped oxides or their axes, in r²SCAN+rVV10, PBEsol and the LDA: 20 changes are off by 23%, 24% and 26% of their mean size (mark 50%); the sign is right in 20, 20 and 20 of 20 (mark 80%). That passes. Scored again afterwards, with each polar cell's own permittivity: 20 changes are off by 24%, 26% and 26% of their mean size; the sign is right in 20, 19 and 20 of 20.", "Whether a crystal, alloy or strained film is ferroelectric when cold, in r²SCAN+rVV10, PBEsol and the LDA: it's right in 17, 15 and 17 of 19 (mark 80%). That passes.", "Anatase's soft mode under strain, with no measurement on strained rutile, in r²SCAN+rVV10, PBEsol and the LDA: 3 changes are off by 113%, 121% and 62% of their mean size (mark 50%); the sign is right in 3, 3 and 3 of 3 (mark 100%). That misses.", "SrTiO₃'s permittivity between ±1 MV/cm at room temperature, from a fit that is probably extrapolated, and which of two directions in rutile a field lowers more, in r²SCAN+rVV10, PBEsol and the LDA: 1 value is off by 39%, 54% and 17%, or with signs 39%, 54% and 17% (mark 30%); the sign is right in 1, 1 and 1 of 1 (mark 100%). That misses.", "Undoped oxides' soft modes at room temperature, in r²SCAN+rVV10, PBEsol and the LDA: 11 values are off by a mean 17%, 27% and 15%, or with signs −14%, −27% and −9% (mark 15%). That misses.", "Lattice constants from rutile to RuO₂, IrO₂ and SnO₂, in r²SCAN+rVV10, PBEsol and the LDA: 6 changes are off by 10%, 17% and 16% of their mean size (mark 20%); the sign is right in 6, 6 and 6 of 6 (mark 100%). That passes.", "Undoped oxides' lattice constants at room temperature, in r²SCAN+rVV10, PBEsol and the LDA: 12 values are off by a mean 0.2%, 0.3% and 1.2%, or with signs −0.2%, −0.3% and −1.2% (mark 0.5%). That passes.", "Undoped oxides' optical permittivity, which for the first method is PBEsol's on its structure, in r²SCAN+rVV10, PBEsol and the LDA: 7 values are off by a mean 15%, 16% and 15%, or with signs 15%, 16% and 15% (mark 10%). That misses.", "Undoped oxides' gaps, mostly optical ones, in HSE06, the dielectric-dependent hybrid, r²SCAN+rVV10, PBEsol and the LDA: 18 values are off by a mean 8%, 6%, 29%, 42% and 40%, or with signs −2.6%, 3.0%, −29%, −42% and −40% (mark 10%); 11 changes are off by 38%, 20%, 38%, 48% and 43% of their mean size (mark 50%); the sign is right in 10, 11, 10, 9 and 10 of 11 (mark 80%). That passes.", "Undoped SrTiO₃ is slightly ferroelectric here in r²SCAN+rVV10 and PBEsol, but not in the LDA, so a change that undoes this can raise its permittivity. The real crystal isn't polar even when cold, because of its ions' quantum motion, which is left out here.", "A ferroelectric cell's permittivity is that of one frozen domain. So a dopant or strain that makes it more polar can lower it here, and yet raise it at room temperature, by bringing the Curie point nearer. No such permittivity has a check against measurements.", "A finer k-mesh moved a soft mode's force constant by up to 0.1 eV/Å² in rutile, anatase and SrTiO₃, which is about 3% of a permittivity of 100, and 30% of one of 1,000. Equivalent axes can differ by as much. Four cases were repeated whole on finer meshes, which moved their gaps by under 1%.", "In the first 63 repeats in Quantum ESPRESSO, with other potentials, PBEsol's 1/ε differed by a median 3%. Soft crystals differed more: KTaO₃'s permittivity was about 330 here and 2,500 there, and BaO's 109 and 75.", "The learned potential slightly favours polar forms. Of the first 135 cells that were searched again from another seed, two ended lower, by 1 and 4 meV per formula unit. "], "doubts": ["Some of these results are doubtful; see the notes after them."], "static_permittivity_normal_to_the_film": {"r²SCAN+rVV10": 202, "LDA": 940}, "static_permittivity_along_a_b_c": {"r²SCAN+rVV10": [700, 700, 202], "LDA": [425, 425, 940]}, "principal_static_permittivities": {"r²SCAN+rVV10": [202, 700, 700], "LDA": [425, 425, 940]}, "optical_permittivity_along_a_b_c": {"LDA": [6.33, 6.33, 6.36]}, "normal to the film": {"permittivity_between_fields_of_±1_MV_per_cm": {"r²SCAN+rVV10": 252, "LDA": 204}, "polarisation_gained_in_each_field_uC_per_cm2": {"r²SCAN+rVV10": [35.16, 9.35], "LDA": [17.94, 17.94]}, "energy_stored_in_each_field_J_per_cm3": {"r²SCAN+rVV10": [3.76, 3.92], "LDA": [5.66, 5.66]}}, "its_share_of_the_ions'_permittivity": {"r²SCAN+rVV10": [0.22, 0.22, 0.42], "LDA": [0.98, 0.98, 1.0]}, "gap_eV": {"r²SCAN+rVV10": 2.39, "LDA": 2.0, "HSE06": 3.51, "dielectric-dependent hybrid": 3.43}, "dielectric-dependent_hybrid's_share_of_exact_exchange": 0.16, "space_group": {"r²SCAN+rVV10": "I4cm, with a polar distortion", "PBEsol": "Cm, with a polar distortion", "LDA": "I4/mcm"}, "a_b_c_A": {"r²SCAN+rVV10": [3.878, 3.878, 3.92], "LDA": [3.834, 3.834, 3.88]}, "angles_deg": {"r²SCAN+rVV10": [90.0, 90.0, 90.0], "LDA": [90.0, 90.0, 90.0]}, "volume_per_formula_unit_A3": {"r²SCAN+rVV10": 58.95, "LDA": 57.05}, "polarisation_of_the_ions'_shifts_by_formal_charges_uC_per_cm2": {"r²SCAN+rVV10": 7.9, "LDA": 0.0}, "as_a_film": {"normal_along_a_b_c": [0.0, 0.0, 1.0], "energy_over_the_stress-free_cell_meV_per_formula_unit": {"r²SCAN+rVV10": 1.4, "LDA": 0.7}}, "what_explains_them_in_r²SCAN+rVV10": {"by_element": {"Sr": {"shortest_bond_A": 2.624, "coordination": 11.6, "largest_shift_A": 0.04}, "Ti": {"shortest_bond_A": 1.905, "coordination": 5.9, "largest_shift_A": 0.05}, "O": {"largest_shift_A": 0.16}}, "framework's_bonds": {"ideal": 24, "lost": 0, "new": 0}, "valence_edge": {"elements'_shares": {"O": 0.98}}, "conduction_edge": {"elements'_shares": {"Ti": 0.95}}}, "changes": {"from": "perovskite SrTiO₃, as a (001) film at 0% biaxial strain", "1000 over the static permittivity normal to the film": {"r²SCAN+rVV10": 3.3, "LDA": -0.6, "methods_agree_on_the_sign": "no"}, "the permittivity between fields of ±1 MV/cm normal to the film": {"r²SCAN+rVV10": 5.0, "LDA": -43.0, "methods_agree_on_the_sign": "no"}, "the gap, in eV": {"r²SCAN+rVV10": -0.01, "LDA": 0.04, "HSE06": 0.0, "dielectric-dependent hybrid": -0.01, "methods_agree_on_the_sign": "no"}}, "a_further_search": "A search three times as long as the first, from another seed, ended no more than 0.5 meV per formula unit lower in PBEsol.", "r²SCAN+rVV10_structure": {"cell_A": [[3.878, 3.878, 0.0], [3.878, -3.878, 0.0], [0.0, 0.0, -7.84]], "fractional_positions": {"Sr": "0.0000 0.0000 0.5023; 0.0000 0.0000 0.0023; 0.5000 0.5000 0.5023; 0.5000 0.5000 0.0023", "Ti": "0.0000 0.5000 0.7546; 0.0000 0.5000 0.2546; 0.5000 0.0000 0.7546; 0.5000 0.0000 0.2546", "O": "0.0000 0.5000 0.4976; 0.0000 0.5000 0.9976; 0.2300 0.2300 0.7478; 0.5000 0.0000 0.4976; 0.2700 0.2700 0.2478; 0.5000 0.0000 0.9976; 0.2700 0.7300 0.7478; 0.2300 0.7700 0.2478; 0.7300 0.2700 0.7478; 0.7700 0.7700 0.7478; 0.7700 0.2300 0.2478; 0.7300 0.7300 0.2478"}}, "notes_on_the_results": {"doubts": ["In the LDA a vibration that carries a dipole is so soft that the static permittivity normal to the film is uncertain by more than 20%.", "The functionals differ more than twofold on the static permittivity normal to the film.", "The cell has a polar distortion in r²SCAN+rVV10 and PBEsol but not in the LDA, so their static permittivities lie on opposite sides of a polar instability.", "In r²SCAN+rVV10 and PBEsol a field of 1 MV/cm seems to switch the cell to another polarisation or form, which may even lie slightly lower, so the permittivity between the fields includes that jump, and may not be reversible.", "In r²SCAN+rVV10 and PBEsol the cell is polar, so its permittivity may be a frozen ferroelectric's, and far from that at room temperature.", "In PBEsol a vibration is so flat that the space group, and the directions of any tilts or polarisation, aren't settled."]}, "run_times": ["a search with the learned potential PET-MAD, 3 runs (20 atoms): 85 to 209 s each on 16 vCPUs (AMD EPYC).", "PBEsol relaxation in VASP, 7 runs (20 atoms): 125 to 395 s each on 16 vCPUs (AMD EPYC, Intel Xeon).", "PBEsol forces on displaced atoms in VASP, 5 runs (20 atoms): 691 to 1,289 s each on 16 vCPUs (AMD EPYC).", "r²SCAN+rVV10 relaxation in VASP, 3 runs (20 atoms): 293 to 1,237 s each on 16 vCPUs (AMD EPYC).", "PBEsol permittivity and Born charges by perturbation theory in VASP, 3 runs (20 atoms): 643 to 1,308 s each on 16 vCPUs (AMD EPYC).", "r²SCAN+rVV10 forces on displaced atoms in VASP, 5 runs (20 atoms): 547 to 895 s each on 16 vCPUs (AMD EPYC).", "r²SCAN+rVV10 relaxation under constant forces in VASP, 2 runs (20 atoms): 1,007 to 1,352 s each on 16 vCPUs (AMD EPYC).", "r²SCAN+rVV10 levels on a fine mesh in VASP (20 atoms): 374 s on 16 vCPUs (AMD EPYC).", "PBEsol relaxation under constant forces in VASP, 2 runs (20 atoms): 413 to 667 s each on 16 vCPUs (AMD EPYC, Intel Xeon).", "PBEsol levels on a fine mesh in VASP, 3 runs (20 atoms): 176 to 226 s each on 16 vCPUs (AMD EPYC).", "LDA relaxation in VASP, 2 runs (20 atoms): 498 to 856 s each on 16 vCPUs (AMD EPYC).", "LDA forces on displaced atoms in VASP, 3 runs (20 atoms): 135 to 312 s each on 16 vCPUs (AMD EPYC, Intel Xeon).", "LDA permittivity and Born charges by perturbation theory in VASP (20 atoms): 624 s on 16 vCPUs (AMD EPYC).", "LDA relaxation under constant forces in VASP (20 atoms): 328 s on 16 vCPUs (AMD EPYC).", "LDA levels on a fine mesh in VASP (20 atoms): 241 s on 16 vCPUs (AMD EPYC).", "HSE06 single point in VASP, 2 runs (20 atoms): 371 s each on 32 vCPUs (AMD EPYC, Intel Xeon).", "dielectric-dependent hybrid single point in VASP (20 atoms): 264 s on 32 vCPUs (AMD EPYC)."]}